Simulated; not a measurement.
{"formula": "Sr2HfO4", "space_group": "I4/mmm", "property": "point defect", "of": {"defect": "Sr vacancy"}, "method": {"name": "HSE06 supercell at one k-point, with the atoms held where r²SCAN left them after a search in PBEsol, and corrected for its size", "program": "VASP 6.6.1, with our DFT code for the band gap and the permittivities, and pydefect 0.10.1 for the correction", "known_error": "This sort of defect wasn't checked systematically, but donors' levels deeper than 0.1 eV were 0.3 eV from measured ones on average, and anion vacancies' 0.5 eV; it binds localised holes less deeply than our study in r²SCAN, by up to 2 eV in the widest gaps."}, "notes": ["Charges from +2 to −2 were calculated, in a supercell of 63 atoms whose images lie 10.8 Å apart. There, at one mean-value k-point, away from Γ, VASP relaxed 25 defect structures with PBEsol, and then, with r²SCAN, the best at each charge that the defect held. A relaxation stops, often at its first step in the second functional, once it is predicted to gain under 4 meV more in the first or 8 meV in the second, and that gain is counted. One that runs out of steps may have up to 50 meV left. The size correction (after Kumagai and Oba) uses a static permittivity of 16 to 92 by axis.", "VASP then ran HSE06 on four of the defect's structures and on the perfect cell, with the atoms held. Those are the states that were stable in r²SCAN or might become so, and the hybrid hasn't tested any other charge. The valence-band top is the perfect cell's highest level, moved by r²SCAN's step from its k-point to the true top, and the gap of 5.3 eV is HSE06's by our DFT code. These values leave out spin–orbit coupling, which hardly changes the ground state's gap.", "Only the nearest neighbours are listed, so longer bonds may be left out.", "The remaining notes are on the crystal's structure and ground state.", "The gap in r²SCAN is typically 20 to 30% too narrow, by our tests."], "caution": "Some of these results are doubtful; see the notes after them.", "values": {"host_band_gap_eV": 5.27, "stable_charges": null, "transition_levels": [{"charges": "+2/0", "above_valence_band_eV": null, "below_conduction_band_eV": null}, {"charges": "0/-2", "above_valence_band_eV": 1.17, "below_conduction_band_eV": 4.09}]}, "structure": {"cell": {"a": 4.09, "c": 12.745}, "sites": [["Sr", "4e", 0, 0, 0.3526], ["Hf", "2a", 0, 0, 0], ["O", "4c", 0, 0.5, 0], ["O", "4e", 0, 0, 0.1643]], "relaxed_in": "r²SCAN", "starting_structure": "a calculated one from the Materials Project"}, "ground_state": {"method": "r²SCAN", "program": "our DFT code", "energy_above_hull_meV_per_atom": 25, "magnetic_order": "none"}, "notes_on_the_results": {"notes": ["The perfect crystal gains by a distortion that a defect or a carrier set off in another calculation, so it is probably unstable at 0 K, and these numbers are for the undistorted form.", "As the Fermi level rises through the gap, the defect's charge seems to go from +2 to 0, then −2. (+2/0) isn't settled: at a charge of +1, its electron might trap itself in so polar a crystal, and no distortion that would trap it was calculated. Whatever that state's energy, the charges +2 and 0 cross 0.37 eV above the valence-band top and 4.89 eV below the conduction-band bottom. The charge of 0 may not be stable at all, since the state at a charge of +1 may lie lower. (0/−2) lies 1.17 eV above the valence-band top and 4.09 eV below the conduction-band bottom. It takes more than one electron at once (negative U), and there the charge −1 lies 0.37 eV higher.", "Counting from the valence-band top, the study from r²SCAN's energies, in the same gap, has (+2/0) unsettled at 0.27 eV; (0/−1) at 0.99 eV; (−1/−2) at 1.14 eV. That study's energy at a charge of −1 isn't plain r²SCAN's, whose self-interaction tends to spread a carrier. The trapped hole's energy is taken from its orbital, as calculated in the same structure without that carrier.", "At a charge of −2, its 9 nearest O (at first 2.40 to 2.90 Å away) move by up to 0.4 Å outwards. At a charge of 0, one O atom nearby moves 1.3 Å, and then has 1 O at 1.54 Å. At a charge of +2, one O atom nearby moves 1.3 Å, and then has 1 O at 1.53 Å, while one other O atom moves 1.2 Å towards the site, and 4 atoms have between them formed 2 O–O bonds of 1.53 Å.", "At a charge of 0, HSE06 leaves a force of 1.0 eV/Å, net of any in the perfect cell, on an atom, so that state might gain up to some tenths of an eV by relaxing. With self-interaction taken out, the study in r²SCAN traps a hole 1.14 eV from the valence-band top, at a charge of −1. Methods can differ by half an eV or more on such a carrier, even on one structure.", "At a charge of +2 and 0 at least one starting structure didn't settle, or rearranged the whole cell, and is left out. At a charge of 0 or above, the vacancy's holes can bond the anions around it in many ways. So further starting structures brought those anions together, or moved one towards the empty site. The most promising new structures, if any, were also relaxed in r²SCAN, and count where it finds them clearly lower. A still lower one isn't ruled out.", "HSE06 often makes so wide a gap too narrow, by a few tenths of an eV or, in the widest, by over 2 eV, so levels may lie further from one edge or both than is given, and one just inside the true gap may be missed.", "The remaining notes are on the crystal's structure and ground state.", "Another structure of this formula, one from the Materials Project in space group P4_2/ncm, lies 13 meV per atom below the crystal."]}, "run_times": {"this_property": ["Our DFT code, r²SCAN single point (7 atoms, 100 k-points): 8 s on 4 vCPUs (AMD EPYC).", "Our DFT code, HSE06 single point with band energies (7 atoms, 75 k-points, bands at 3 k-points): 24 s on 16 vCPUs (AMD EPYC).", "Our DFT code, r²SCAN single point with band energies (7 atoms, 243 k-points, bands at 4 k-points): 8 s on 4 vCPUs (AMD EPYC).", "Our DFT code, r²SCAN DFPT Γ-point phonons, permittivity and Born charges with their ground state (7 atoms, 100 k-points, further k-points of its own for the field's response): 38 s on 4 vCPUs (AMD EPYC).", "pydefect, finite-size charge corrections, 30 runs: 2 to 6 s each on 4 vCPUs, summing to 89 s.", "Its runs, timed or not, include those on the perfect crystal, and the semilocal search for the defect's structures."]}}